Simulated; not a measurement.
{"material": "A free film of tetragonal (P4₂/nmc) Hf0.5Zr0.5O2 with (110) faces, 6 layers of cations thick, at its crystal's own lattice, with 1 × (O added as a peroxide) on each face of the cell", "series": ["A free film of tetragonal (P4₂/nmc) Hf0.5Zr0.5O2 with (110) faces, 6 layers of cations thick, at its crystal's own lattice, with both faces ended alike. What changes is the ending.", "A free film of a compound in the phase tetragonal (P4₂/nmc) with (110) faces, 6 layers of cations thick, at its crystal's own lattice, with 1 × (O added as a peroxide) on each face of the cell. What changes is the compound.", "A free film of Hf0.5Zr0.5O2 with faces that come from the fluorite cube's {100}, 6 layers of cations thick, at its crystal's own lattice, with 1 × (O added as a peroxide) on each face of the cell. What changes is the phase and its face.", "A free film of tetragonal (P4₂/nmc) Hf0.5Zr0.5O2 with (110) faces, 6 layers of cations thick, at its crystal's own lattice, with n × (O added as a peroxide) on each face of the cell. What changes is the number n."], "method": "Plane-wave PAW DFT in VASP 6.6.1, with static nuclei and a 600 eV cutoff, on a neutral periodic film of Hf6Zr6O26 with 14 Å of vacuum and a dipole correction. It was cut from the crystal's r²SCAN+rVV10 structure (indexed on a cell of 3.580, 3.580 and 5.181 Å at 90.0°, 90.0° and 90.0°), with a face of 5.062 × 5.181 Å at 90.0°. Hf and Zr fill alternate planes, which cross the film. Energies are on a 2×2 k-mesh that is shifted off Γ. Levels are on a 2×2 one with Γ, which can miss a band's edge, and so are HSE06's energies, as differences from r²SCAN+rVV10's. One-shot HSE06 is HSE06's energy and levels on r²SCAN+rVV10's orbitals, without self-consistency. There is no vibrational energy, substrate or electrode. The learned potential PET-MAD, with an electrostatic term of ours, relaxed 369 arrangements of a face on 1 cut of the crystal, with the inside held, and then 28 whole films. It also relaxed 8 starts made from the forms that like films take at another thickness or strain, in a smaller cell or in a like compound, or from its own with Hf and Zr exchanged. With steps from PET-MAD, r²SCAN+rVV10 relaxed 4 structures, and this is the lowest that keeps the phase. The others ended +0.11, -1.19 and -1.60 eV from it. No larger cell was searched, and no other phase unless this film or a like one fell into it. Every atom was free, with no symmetry. The other functionals' values are single points on that structure and on its crystal's. By our own marks, a film keeps its phase if at most a twentieth of its middle layers' bonds break, as few are new, and as vectors they lie within 0.3 Å of the crystal's on average, and keep 40% of the differences between their lengths. A bond that moves by over 1.2 Å counts as broken.", "known_errors": ["We have no measured energy for this sort of ending.", "The crystals' ionisation energies in HSE06, one-shot or self-consistent, against 9 from photoemission on oxides and GaN: 7% off on average (our mark is 10%), and 3 are too large in size; the changes between them are 71% off (mark 50%), and 24 of 27 go the right way. This missed our marks.", "A search with twice the effort, from another seed, found a lower form, by over 0.02 J/m², in 3 of 34 films with an ending or moved ions that keep their phase. The largest gain was 0.09 J/m², or 8% of their mean surface energy.", "The records give the forms so found, but a film with no such start may have missed as much.", "In PBEsol, Quantum ESPRESSO's energies for each area differ from VASP's by 1.1% on average, in 82 of our bare films.", "On average over the 306 of our bare Hf0.5Zr0.5O2 films that had both, one-shot HSE06 differs from self-consistent HSE06 by 0.2% in the energy for each area, +0.05 eV (+0.6%) in the ionisation energy and +0.13 eV (+2.4%) in the gap."], "doubts": ["Some of these results are doubtful; see the notes after them."], "thickness_at_the_crystal's_density_nm": 1.52, "r²SCAN+rVV10_phase": "Of the 48 bonds that its middle has as cut, it has broken 2, and it has made 0 new. As vectors they lie 0.17 Å from the crystal's, and have 102% of the differences between their lengths. The coordination there is 6.6. So it keeps its phase. It is only metastable, as another film that was found lies 1.60 eV a cell (134 meV per cation) lower in r²SCAN+rVV10, at the same lattice. Of the 48 bonds that that one's middle has as cut, it has broken 6, and it has made 0 new. As vectors they lie 0.72 Å from the crystal's, and have -37% of the differences between their lengths. The coordination there is 6.6. So it has left its phase, as it was cut. Of the compound's crystals that we calculated, each turned and strained to fit, the nearest to its middle is monoclinic (P2₁/c), with the atoms a root-mean-square 0.21 Å off, and the next is non-polar orthorhombic (Pbcn), at 0.32 Å. That is no close fit.", "energies": {"about": "The film's energy over that of its crystal and the gases, for the area of its two faces, so it's their mean. The cell takes up 1 O2, as free molecules at 0 K.", "surface_energy_J_per_m2": {"r²SCAN+rVV10": 2.038, "r²SCAN": 1.839, "PBEsol": 1.698, "LDA": 1.833, "one-shot HSE06": 1.829, "HSE06": 1.823, "spread_as_percent_of_the_main_value": 17}, "the_compound's_usual_phase": "monoclinic (P2₁/c)", "the_film's_energy_over_that_phase's_crystal_and_the_gases_meV_per_cation": {"r²SCAN+rVV10": 650.9, "r²SCAN": 615.8, "PBEsol": 569.9, "LDA": 584.6, "one-shot HSE06": 624.8, "HSE06": 622.2}, "its_own_crystal's_part_of_that_meV_per_cation": {"r²SCAN+rVV10": 94.9, "r²SCAN": 114.1, "PBEsol": 106.6, "LDA": 84.7, "one-shot HSE06": 125.9, "HSE06": 124.8}, "coverage": "3.81 × (O added as a peroxide) per nm²", "energy_of_the_change_from_the_bare_film_eV": {"for": "each (O added as a peroxide)", "r²SCAN+rVV10": -0.253, "r²SCAN": -0.133, "PBEsol": -0.269, "LDA": -0.583, "one-shot HSE06": 0.026, "HSE06": 0.02, "methods_agree_on_the_sign": "too close to tell"}}, "r²SCAN+rVV10_stress": {"about": "The film's stress beyond its crystal's, as the mean of its two faces. It's positive where a face would shrink, and x is along the cell's first axis.", "surface_stress_N_per_m": {"xx": 3.48, "yy": 4.99, "xy": 0.11}}, "levels_eV": {"the_top's_vacuum_over_the_bottom's": {"r²SCAN+rVV10": -0.08, "r²SCAN": -0.08, "PBEsol": -0.07, "LDA": -0.07, "HSE06": -0.08}, "about_the_edges": "Against the vacuum beside each face. The film's own edges are its last filled and first empty levels, wherever in the film they lie. The crystal's edges are those of the bulk, placed by the mean potential at the middle layers' cations, so they leave out surface states and confinement.", "the_film's_own_edges": {"r²SCAN+rVV10": {"top": {"ionisation_energy": 7.22, "electron_affinity": 3.28}, "bottom": {"ionisation_energy": 7.3, "electron_affinity": 3.36}, "gap": 3.94}, "one-shot HSE06": {"top": {"ionisation_energy": 8.12, "electron_affinity": 2.78}, "bottom": {"ionisation_energy": 8.2, "electron_affinity": 2.86}, "gap": 5.35}, "HSE06": {"top": {"ionisation_energy": 8.11, "electron_affinity": 2.89}, "bottom": {"ionisation_energy": 8.19, "electron_affinity": 2.98}, "gap": 5.21}}, "the_crystal's_edges": {"r²SCAN+rVV10": {"top": {"ionisation_energy": 7.92, "electron_affinity": 3.11}, "bottom": {"ionisation_energy": 8.0, "electron_affinity": 3.19}, "gap": 4.81}, "one-shot HSE06": {"top": {"ionisation_energy": 8.63, "electron_affinity": 2.6}, "bottom": {"ionisation_energy": 8.71, "electron_affinity": 2.68}, "gap": 6.03}, "HSE06": {"top": {"ionisation_energy": 8.65, "electron_affinity": 2.71}, "bottom": {"ionisation_energy": 8.73, "electron_affinity": 2.8}, "gap": 5.94}}, "change_in_the_crystal's_ionisation_energy_from_the_bare_film_as_the_faces'_mean": {"r²SCAN+rVV10": -0.21, "one-shot HSE06": -0.2, "HSE06": -0.2, "methods_agree_on_the_sign": "yes"}, "a_triplet's_energy_over_this_state_in_r²SCAN+rVV10": "about 3.9. "}, "r²SCAN+rVV10_structure": {"about": "Coordinations are Hoppe's effective ones, with their weighted bond lengths. An anion's charge is Bader's, with its hydrogens'. A face's anions are those down to 1.2 Å under its outer layer of cations.", "space_group_within_0.05_A": "P1", "its_cut_leaves_two_like_faces": true, "the_crystal": {"coordination": 6.7, "bond_A": 2.15, "bader_charge_e": 2.68, "anions": ["8 O on 4 cations at 2.22 Å, -1.34 e"]}, "layers_of_cations_from_the_top": {"coordination": [6.0, 6.5, 6.5, 6.6, 6.5, 5.9], "bond_A": [2.121, 2.145, 2.144, 2.15, 2.149, 2.121], "bader_charge_e": [2.62, 2.67, 2.67, 2.68, 2.68, 2.62]}, "spacings_between_them_A": [2.567, 2.569, 2.54, 2.564, 2.566], "their_changes_from_the_crystal's_percent": [1.4, 1.5, 0.3, 1.3, 1.4], "each_face's_anions_and_any_foreign_ones_inside": {"top": ["1 O on 2 cations at 2.03 Å, -1.24 e", "2 O on 4 cations at 2.24 Å, -1.34 e", "2 O of a peroxide on 2 cations at 2.22 Å, -0.69 e"], "bottom": ["1 O on 2 cations at 2.03 Å, -1.24 e", "2 O on 4 cations at 2.24 Å, -1.34 e", "2 O of a peroxide on 2 cations at 2.22 Å, -0.69 e"]}, "cell_A": [[5.062, 0.0, 0.0], [0.0, 5.181, 0.0], [0.0, 0.0, 28.9]], "fractional_positions": {"O": "0.3948 0.1753 0.7586; 0.1847 0.3786 0.7582; 0.7779 0.7584 0.7511; 0.2568 0.7723 0.6867; 0.7812 0.2250 0.6863; 0.2862 0.2751 0.6707; 0.7308 0.7022 0.6625; 0.7344 0.3037 0.5933; 0.2394 0.7089 0.5926; 0.2385 0.2059 0.5859; 0.7119 0.8225 0.5785; 0.2571 0.2982 0.5001; 0.7558 0.6762 0.5001; 0.2544 0.7855 0.4997; 0.7592 0.1998 0.4985; 0.7855 0.8037 0.4198; 0.2621 0.1983 0.4146; 0.2625 0.7009 0.4066; 0.7688 0.2893 0.4060; 0.7751 0.6938 0.3359; 0.2248 0.2641 0.3295; 0.7307 0.2143 0.3133; 0.2518 0.7605 0.3129; 0.7346 0.7452 0.2478; 0.3292 0.3642 0.2418; 0.1190 0.1608 0.2414", "Zr": "0.0352 0.0159 0.7259; 0.5014 0.9933 0.6314; 0.0025 0.9960 0.5416; 0.5080 0.9921 0.4573; 0.0052 0.9831 0.3680; 0.4792 0.0009 0.2739", "Hf": "0.5293 0.5095 0.7167; 0.0159 0.4749 0.6336; 0.4980 0.5034 0.5456; 0.0056 0.4930 0.4542; 0.4920 0.4700 0.3661; 0.9821 0.4966 0.2826"}}, "notes_on_the_results": {"doubts": ["Any faces with which it leaves its phase are passed over, so its faces needn't be those that it has at other thicknesses.", "The bare film that its change counts from is only metastable, 0.64 J/m² over one that has left the phase, in r²SCAN+rVV10.", "No barrier towards the lower film was calculated, so this one may only rest on a shoulder on the way there."]}, "run_times": ["a crystal's r²SCAN+rVV10 relaxation in VASP, with steps from PET-MAD, 5 runs (12 to 24 atoms): 246 to 776 s each on 16 vCPUs (AMD EPYC, Intel Xeon).", "a search of the faces with the learned potential PET-MAD, 5 runs (36 to 38 atoms): 138 to 513 s each on 16 vCPUs (AMD EPYC, Intel Xeon).", "a film's r²SCAN+rVV10 relaxation in VASP, with steps from PET-MAD, 7 runs (36 to 38 atoms): 490 to 1,205 s each on 16 vCPUs (AMD EPYC, Intel Xeon).", "relaxations with the learned potential PET-MAD, 7 runs (36 to 38 atoms): 33 to 80 s each on 8 vCPUs (AMD EPYC, Intel Xeon).", "a film's single points in VASP, in r²SCAN+rVV10, r²SCAN, PBEsol and the LDA, with Bader's charges by critic2, 2 runs (36 to 38 atoms): 530 to 572 s each on 16 vCPUs (AMD EPYC).", "a film's r²SCAN+rVV10 single point in VASP, as a triplet (38 atoms): 1,810 s on 16 vCPUs (AMD EPYC).", "a film's one-shot HSE06 single point in VASP, after one in r²SCAN+rVV10, 2 runs (36 to 38 atoms): 289 to 319 s each on 16 vCPUs (Intel Xeon).", "a film's HSE06 single point in VASP, after one in r²SCAN+rVV10, 2 runs (36 to 38 atoms): 2,225 to 3,234 s each on 32 vCPUs (AMD EPYC).", "a crystal's single points in VASP, in r²SCAN+rVV10, r²SCAN, PBEsol and the LDA, with Bader's charges by critic2 (12 atoms): 136 s on 8 vCPUs (Intel Xeon).", "a crystal's one-shot HSE06 single point in VASP, after one in r²SCAN+rVV10, 3 runs (12 atoms): 97 to 210 s each on 8 vCPUs (AMD EPYC).", "a crystal's HSE06 single point in VASP, after one in r²SCAN+rVV10 (12 atoms): 750 s on 16 vCPUs (AMD EPYC).", "a crystal's single points in VASP, in r²SCAN+rVV10, r²SCAN, PBEsol and the LDA, with Bader's charges by critic2, 2 runs (12 atoms): 192 to 322 s each on 16 vCPUs (AMD EPYC).", "a crystal's HSE06 single point in VASP, after one in r²SCAN+rVV10, 2 runs (12 atoms): 929 to 1,123 s each on 32 vCPUs (AMD EPYC).", "a molecule's r²SCAN+rVV10 relaxation in VASP, with steps from PET-MAD, and its single points in the other functionals (2 atoms): 832 s on 16 vCPUs (AMD EPYC)."]}